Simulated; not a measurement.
{"guest": "In", "face": "Rh(110)", "about": "In in place of Rh, from the face inwards. That bears on whether it gathers at the face of a growing film of Rh, or is buried in it.", "method": "Plane-wave PAW DFT in VASP 6.6.1, with its usual datasets at 450 eV. rev-vdW-DF2 made the structures, from the proposals of the learned potential PET-MAD. RPBE, BEEF-vdW and r²SCAN+rVV10 are single points on those, with all lengths scaled to each one's own lattice. The face is an ideal one, in a small cell with no other defect, and energies are electronic unless they say otherwise. The slab is Rh48, 9.3 Å thick with its lowest 12 atoms held, in a cell of 0.61 nm² by 22.9 Å. Its k-mesh is 3×3 for structures and 4×4 shifted for energies, which are extrapolated from a Gaussian smearing of 0.2 eV, and have a dipole correction. The slab's runs have no spin, and each state was tested for a magnet from one start in rev-vdW-DF2. Against rev-vdW-DF2's, lengths are +1.2% in RPBE, +1.2% in BEEF-vdW, -0.3% in r²SCAN+rVV10. The guest is counted from InH3 less 3/2 H2, in the gas, and the atom that it replaces from solid Rh.", "search": "One Rh atom was replaced in each of 4 of its planes. At each site, PET-MAD relaxed 32 starts up to 1.5 Å off the site, and DFT the lowest one or two that stayed within 2.4 Å of it and left the other atoms on theirs. Any structure in which whole planes of the film had slid was set aside, even if lower, since these values are for the unfaulted film. The guest may be lower between the atoms, on top of the face, or where a neighbour has filled the site, none of which is sought here, and nor is any barrier.", "known_errors": ["Our check against measurements, mostly quoted ones, had only lone atoms in pure metals, with no halogen and only two on a lattice site. It added the interstitials' zero-point energies. For the deepest H's energy against the enthalpy of solution in the bulk, in 14 cases (H), rev-vdW-DF2 was off by a mean 0.11 eV (24% of their mean size), and by 21% in the changes between them, which met our mark. The first figure is 42% in RPBE, 52% in BEEF-vdW and 23% in r²SCAN+rVV10. For the face's state against the deepest, beside the enthalpy of segregation, in 15 cases (C, S, Si and H), rev-vdW-DF2 was off by a mean 0.29 eV (23% of their mean size), and by 56% in the changes between them, which missed our mark. The first figure is 25% in RPBE, 25% in BEEF-vdW and 30% in r²SCAN+rVV10. Those on a lattice site were off by 0.70 eV (50%) and 0.75 eV (79%), against measurements that we had marked beforehand as weak.", "In random samples, the differences between a case's states and tops moved by a mean 0.01 eV (1% of their mean size) and at most 0.10 eV, in 174 cases, with two more k-points each way in rev-vdW-DF2. Lone atoms' formation energies then moved by a mean 0.01 eV (1% of their mean size) and at most 0.14 eV, in 171 cases. The Bader charges' grid wasn't tested.", "Our DFT code, a second code with its own datasets, differed on the energies between states and tops by a mean 0.02 eV (1% of their mean size) and at most 0.14 eV, in 122 cases, and in r²SCAN+rVV10 by a mean 0.02 eV (1% of their mean size) and at most 0.15 eV, in 122 cases. It didn't repeat the formation energies.", "On lattice sites, a larger slab moved those differences in rev-vdW-DF2 by a mean 0.11 eV (13% of their mean size) and at most 0.53 eV, in 18 cases, and the formation energies by a mean 0.09 eV (5% of their mean size) and at most 0.59 eV, in 20 cases.", "Between the atoms, a larger slab moved those differences in rev-vdW-DF2 by a mean 0.08 eV (4% of their mean size) and at most 0.37 eV, in 9 cases, and the formation energies by a mean 0.05 eV (4% of their mean size) and at most 0.20 eV, in 9 cases.", "With three times the starts, on the same potential, 1 of 119 states and 1 of 15 tops were new or over 0.05 eV lower."], "sites": [{"site_under_the_outermost_atoms_Å": 0.0, "the_guest_lies": "in the site", "formation_energy_eV": {"rev-vdW-DF2": -4.06, "RPBE": -3.43, "BEEF-vdW": -3.82, "r²SCAN+rVV10": -4.18, "range": "0.75 eV, 19% of their mean size", "signs": "agree"}, "energy_over_that_at_5.2_Å_eV": {"rev-vdW-DF2": -1.79, "RPBE": -1.54, "BEEF-vdW": -1.5, "r²SCAN+rVV10": -1.73, "range": "0.29 eV, 18% of their mean size", "signs": "agree"}, "in_rev-vdW-DF2": {"move_off_the_site_Å": 0.39, "height_over_the_clean_face's_outermost_atoms_Å": 0.39, "nearest_neighbours_Å": {"Rh": [2.75, 2.75, 2.82, 2.83, 2.83, 2.83, 2.98]}, "bader_charge_e": 0.53, "largest_move_of_a_film_atom_Å": 0.04, "it_and_its_neighbours_Å": "In 0.00 0.00 0.39; Rh -0.91 2.57 0.02; Rh 0.91 -2.57 0.02; Rh 1.34 1.90 -1.21; Rh -1.35 -1.90 -1.21; Rh 2.24 -0.63 -1.22; Rh -2.24 0.63 -1.22; Rh 0.00 0.00 -2.60"}}, {"site_under_the_outermost_atoms_Å": 1.2, "the_guest_lies": "in the site", "formation_energy_eV": {"rev-vdW-DF2": -2.85, "RPBE": -2.41, "BEEF-vdW": -2.83, "r²SCAN+rVV10": -3.05, "range": "0.64 eV, 23% of their mean size", "signs": "agree"}, "energy_over_that_at_5.2_Å_eV": {"rev-vdW-DF2": -0.58, "RPBE": -0.52, "BEEF-vdW": -0.51, "r²SCAN+rVV10": -0.59, "range": "0.08 eV, 15% of their mean size", "signs": "agree"}, "in_rev-vdW-DF2": {"move_off_the_site_Å": 0.23, "height_over_the_clean_face's_outermost_atoms_Å": -0.97, "nearest_neighbours_Å": {"Rh": [2.68, 2.68, 2.69, 2.69, 2.73, 2.73, 2.84, 2.84, 2.85, 2.85, 2.97]}, "bader_charge_e": 0.7, "largest_move_of_a_film_atom_Å": 0.17, "it_and_its_neighbours_Å": "In 0.00 0.00 -0.97; Rh -1.46 -1.99 0.07; Rh 1.46 1.99 0.07; Rh 2.39 -0.62 0.07; Rh -2.39 0.62 0.07; Rh 0.91 -2.57 -1.15; Rh -0.91 2.57 -1.15; Rh -1.35 -1.91 -2.58; Rh 1.35 1.91 -2.58; Rh 2.26 -0.64 -2.58; Rh -2.26 0.64 -2.58; Rh 0.00 0.00 -3.94"}}, {"site_under_the_outermost_atoms_Å": 4.0, "the_guest_lies": "in the site", "formation_energy_eV": {"rev-vdW-DF2": -2.36, "RPBE": -1.98, "BEEF-vdW": -2.4, "r²SCAN+rVV10": -2.55, "range": "0.57 eV, 25% of their mean size", "signs": "agree"}, "energy_over_that_at_5.2_Å_eV": {"rev-vdW-DF2": -0.09, "RPBE": -0.09, "BEEF-vdW": -0.08, "r²SCAN+rVV10": -0.09, "range": "0.01 eV, of values near zero", "signs": "agree"}, "in_rev-vdW-DF2": {"move_off_the_site_Å": 0.09, "height_over_the_clean_face's_outermost_atoms_Å": -3.86, "nearest_neighbours_Å": {"Rh": [2.72, 2.72, 2.73, 2.73, 2.73, 2.73, 2.73, 2.73, 2.74, 2.74, 2.78, 2.81]}, "bader_charge_e": 0.74, "largest_move_of_a_film_atom_Å": 0.12, "it_and_its_neighbours_Å": "In 0.00 0.00 -3.86; Rh -0.91 2.57 -3.93; Rh 0.91 -2.57 -3.93; Rh 1.36 1.93 -5.24; Rh -1.36 -1.93 -5.24; Rh 1.38 1.94 -2.53; Rh -1.38 -1.94 -2.53; Rh -2.27 0.64 -5.24; Rh 2.27 -0.64 -5.24; Rh -2.30 0.64 -2.53; Rh 2.30 -0.64 -2.53; Rh 0.00 0.00 -1.08; Rh 0.00 0.00 -6.67"}}, {"site_under_the_outermost_atoms_Å": 5.2, "the_guest_lies": "in the site", "formation_energy_eV": {"rev-vdW-DF2": -2.27, "RPBE": -1.89, "BEEF-vdW": -2.32, "r²SCAN+rVV10": -2.45, "range": "0.56 eV, 25% of their mean size", "signs": "agree"}, "in_rev-vdW-DF2": {"move_off_the_site_Å": 0.0, "height_over_the_clean_face's_outermost_atoms_Å": -5.23, "nearest_neighbours_Å": {"Rh": [2.69, 2.71, 2.71, 2.72, 2.72, 2.72, 2.72, 2.76, 2.76, 2.76, 2.76, 2.76]}, "bader_charge_e": 0.73, "largest_move_of_a_film_atom_Å": 0.12, "it_and_its_neighbours_Å": "In 0.00 0.00 -5.23; Rh 0.00 0.00 -7.92; Rh 1.36 1.93 -3.89; Rh -1.36 -1.93 -3.89; Rh 2.27 -0.64 -3.89; Rh -2.28 0.64 -3.89; Rh -0.91 2.57 -5.21; Rh 0.91 -2.57 -5.21; Rh 1.37 1.94 -6.64; Rh -1.37 -1.94 -6.64; Rh 0.00 0.00 -2.47; Rh -2.29 0.65 -6.63; Rh 2.29 -0.65 -6.63"}}], "run_times": ["rev-vdW-DF2 single points on a crystal at several volumes in VASP (1 atoms): 361 s on 16 vCPUs (AMD EPYC).", "RPBE single points on a crystal at several volumes in VASP (1 atoms): 28 s on 16 vCPUs (Intel Xeon).", "BEEF-vdW single points on a crystal at several volumes in VASP (1 atoms): 242 s on 16 vCPUs (Intel Xeon).", "r²SCAN+rVV10 single points on a crystal at several volumes in VASP (1 atoms): 82 s on 16 vCPUs (AMD EPYC).", "a search with the learned potential PET-MAD, 5 runs (48 atoms): 49 to 157 s each on 16 vCPUs (AMD EPYC, Intel Xeon).", "rev-vdW-DF2 relaxation of a slab in VASP, with the learned potential PET-MAD choosing the steps, 6 runs (48 atoms): 662 to 1,099 s each on 16 vCPUs (AMD EPYC, Intel Xeon).", "rev-vdW-DF2 single point on a slab in VASP, with Bader's charges by critic2, 5 runs (48 atoms): 658 to 1,101 s each on 16 vCPUs (AMD EPYC, Intel Xeon).", "RPBE, BEEF-vdW and r²SCAN+rVV10 single points on a slab in VASP, 5 runs (48 atoms): 1,880 to 3,922 s each on 16 vCPUs (AMD EPYC, Intel Xeon).", "rev-vdW-DF2 test for spin in VASP, 5 runs (48 atoms): 1,797 to 11,122 s each on 16 vCPUs (AMD EPYC, Intel Xeon).", "rev-vdW-DF2 relaxation of a molecule, and its single points in four functionals, in VASP, 2 runs (2 to 4 atoms): 132 to 344 s each on 16 vCPUs (AMD EPYC)."]}